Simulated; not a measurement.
{"formula": "RbBSe3", "space_group": "P2_1/c", "property": "point defect", "of": {"defect": "Se vacancy", "site": ["Se", "4e", 0.2969, 0.5872, 0.3384]}, "method": {"name": "r²SCAN+rVV10 supercell at one k-point, searched from several starting structures in PBEsol, corrected for its size, and set against HSE06's band edges", "program": "VASP 6.6.1, with our DFT code for the band edges and the permittivity, and pydefect 0.10.1 for the correction", "known_error": "Seven anion vacancies' levels were 0.6 eV from measured ones on average; formation energies were 0.5 eV off for Schottky and Frenkel pairs, nearly all in halides, and a like calculation of neutral oxygen vacancies was 0.8 eV off."}, "notes": ["Charges from +2 to −2 were calculated, in a supercell of 60 atoms whose images lie 10.6 Å apart. There, at one mean-value k-point, away from Γ, VASP relaxed 16 defect structures with PBEsol, and then, with r²SCAN+rVV10, the best at each charge that the defect held. A relaxation stops, often at its first step in the second functional, once it is predicted to gain under 4 meV more in the first or 8 meV in the second, and that gain is counted. One that runs out of steps may have up to 50 meV left. The size correction (after Kumagai and Oba) uses a static permittivity of 6.1 to 9.7 by axis. Of three sites it is on the one that is lowest at a charge of 0, by 0.00 and 1.01 eV in PBEsol. Its other charges were started only there, and on another site its levels may differ.", "Only the nearest neighbours are listed, so longer bonds may be left out.", "The remaining notes are on the crystal's structure and ground state.", "The gap in r²SCAN+rVV10 is typically 20 to 30% too narrow, by our tests."], "caution": "Some of these results are doubtful; see the notes after them.", "values": {"stable_charges": null, "transition_levels": null, "formation_energy_with_fermi_level_at_valence_band_top_eV": null, "formation_energy_with_fermi_level_in_mid_gap_eV": null}, "structure": {"cell": {"a": 7.211, "b": 12.312, "c": 6.169, "beta": 105.11}, "sites": [["Rb", "4e", 0.2437, 0.0764, 0.2948], ["B", "4e", 0.1982, 0.7294, 0.1789], ["Se", "4e", 0.0353, 0.6921, 0.8633], ["Se", "4e", 0.2969, 0.5872, 0.3384], ["Se", "4e", 0.4427, 0.6805, 0.6767]], "relaxed_in": "r²SCAN+rVV10", "starting_structure": "a measured one from the Crystallography Open Database"}, "ground_state": {"method": "r²SCAN+rVV10", "program": "our DFT code", "energy_above_hull_meV_per_atom": 0, "magnetic_order": "none"}, "notes_on_the_results": {"notes": ["The band edges are HSE06's, by our DFT code, 2.5 eV apart. Aligned by the mean electrostatic potential, HSE06's valence-band top lies 0.33 eV below r²SCAN+rVV10's, and its conduction-band bottom 0.34 eV above r²SCAN+rVV10's, whose gap is 1.82 eV with the supercell's settings. Unless it is said below, a deep level stays put while those edges move, so its depth changes by that edge's shift.", "The defect's levels aren't settled, since at a charge of −2 the whole cell rearranged. Started from the same rearrangement, the perfect supercell gains nothing that matters in PBEsol, so the rearrangement is the defect's own, and reaches too far for this cell.", "The study goes on without counting those runs of the defect, so none of the numbers below is settled. As the Fermi level rises through the gap, the defect's charge goes from 0 to −1, then −2. (0/−1) lies 1.76 eV above the valence-band top and 0.74 eV below the conduction-band bottom. (−1/−2) lies 2.25 eV above the valence-band top and 0.25 eV below the conduction-band bottom.", "At a charge of 0, one Se atom nearby moves 1.3 Å, to lie between two empty sites, and then has 2 B at 2.09 Å. At a charge of −1, with one unpaired electron and 83% of the atoms' spin on two Se, one Se atom nearby moves 1.2 Å, to lie between two empty sites, and then has 2 B at 2.08 Å. At a charge of −2, its nearest B (at first 2.04 Å away) moves about 0.4 Å outwards, and its nearest Se (at first 2.37 Å away) moves about 0.05 Å inwards, and two Se have formed a bond of 2.81 Å.", "Formation energy, not settled: 0.35 eV with the Fermi level in mid-gap (0.35 eV at the valence-band top and −0.65 eV at the conduction-band bottom), under the conditions of growth that favour the defect most, with a chemical potential, counted from the element at 0 K, of −0.24 eV for Se, in equilibrium with solid Rb₃BSe₃ (structure by analogy) and solid Rb₄B₉Se₉ from the Materials Project. Under the conditions that favour it least, it costs 0.11 eV more. Where the energy is below zero, the defect would form until it had moved the Fermi level.", "At a charge of −1 the defect can capture a hole from the valence-band top, which frees 1.76 eV. Its luminescence isn't settled, since its levels aren't, so these numbers are only for information. The atoms then move, by 6.3 amu^½ Å in mass-weighted distance, and give 1.00 eV to phonons, so the emission peaks at 0.76 eV. Of that relaxation, 0.10 eV is the correction for the cell's size, mostly for the ions' polarisation beyond it. The motion and its forces are only those within the cell. By the forces that set off that motion, the phonons' mean energy is 18 meV, and so the Huang–Rhys factor is 54. That makes the band 0.32 eV wide at half its height in the cold, and 0.55 eV at 300 K. The two states' parabolas cross 0.15 eV up, which is the classical barrier to capture without light. Any error in HSE06's gap passes into these energies.", "At a charge of −2 at least one starting structure didn't settle, or rearranged the whole cell, and is left out. That near the conduction-band bottom, and at so high a charge, (−1/−2) may not lie in the gap at all, given the error of the correction for the cell's size.", "These further numbers aren't settled. Another state at a charge of −2 isn't counted, since the whole cell rearranged. If it is counted, then by r²SCAN+rVV10's own states, at 0, −1 and −2, (0/−2) lies 0.76 eV below the conduction-band bottom."]}, "run_times": {"this_property": ["Our DFT code, r²SCAN single point (20 atoms, 18 k-points): 28 s on 4 vCPUs (AMD EPYC).", "Our DFT code, r²SCAN single point (20 atoms, 90 k-points): 13 s on 16 vCPUs (AMD EPYC).", "Our DFT code, r²SCAN single point with band energies, 3 runs (20 atoms, 18 k-points): from 12 s (bands at 24 k-points) to 17 s (bands at 60 k-points) on 16 vCPUs (AMD EPYC), summing to 42 s.", "Our DFT code, r²SCAN single point with band energies (20 atoms, 18 k-points, bands at 12 k-points): 42 s on 4 vCPUs (AMD EPYC).", "Our DFT code, HSE06 single point with band energies (20 atoms, 18 k-points, bands at 4 k-points): 1.8 min on 32 vCPUs (AMD EPYC).", "Our DFT code, r²SCAN single point with band energies (20 atoms, 40 k-points, bands at 4 k-points): 18 s on 4 vCPUs (AMD EPYC).", "Our DFT code, r²SCAN DFPT Γ-point phonons, permittivity and Born charges with their ground state (20 atoms, 40 k-points, further k-points of its own for the field's response): 3.2 min on 16 vCPUs (Intel Xeon).", "pydefect, finite-size charge corrections, 15 runs: 2 s each on 4 vCPUs, summing to 30 s.", "Its runs, timed or not, include those on the perfect crystal, and any on an element, but not those behind its hull of competing phases."]}}